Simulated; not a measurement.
{"step": "cyclo[CCH(O)CH2CH2CHCHCH2CH2]* → cyclo[CCH(O)CH2CH2CCHCH2CH2]* + H*", "face": "Ir(111)", "about": "Part of a network of reactions for the thermal atomic layer deposition of Ir on itself. The slab was cut from the crystal at rev-vdW-DF2's lattice (a = 3.859 Å), and is 11.1 Å thick, with its lowest 67% of atoms held. In rev-vdW-DF2's tests of this slab with Cl, CO and an adatom, a finer k-mesh than the energies' moved an energy of adsorption by up to 0.02 eV (1.0%), a wider cell (where the site was the same) by 0.05 eV (2.3%), and more held layers by 0.06 eV (2.9%), where the percentages are of those energies' mean size.", "method": "Plane-wave PAW DFT in our DFT code. rev-vdW-DF2 made the structures and vibrations, from starts that learned potentials proposed, and r²SCAN+rVV10, optB88-vdW and RPBE are single points on those structures. optB88-vdW is close kin to rev-vdW-DF2, so their agreement shows little, and RPBE has no dispersion, so it binds large fragments too weakly. A star marks what is adsorbed. Each fragment is alone in its cell on a clean face, where a film that grows is crowded and rough. Energies are electronic, with no zero-point energy unless they say so. The slab is Ir96, with its lowest 64 atoms held, in a cell of 1.03 nm² by 30 Å, with a dipole correction. Its k-mesh is 2×2 shifted for structures and 3×3 shifted for energies, which are extrapolated from a Gaussian smearing of 0.2 eV. Each energy had a search for lower electronic states. rev-vdW-DF2's also tested for a magnet, and the other methods have spin only where it found one. Wavenumbers are with the slab held still, so by the reduced mass the stretch of a bond to one of its atoms is too low, by up to about half where that atom is much the lighter. Reactants and products are each at their lowest found, and apart, from runs that aren't among those timed here. Atoms count as bonded within 1.22 times the sum of their covalent radii plus 0.1 Å, and hollows of different stacking aren't told apart.", "search": "The learned potential PET-MAD began 18 scans and 40 guesses with the bonds half made, and refined the lowest, which it also tried at 24 other places. Another learned potential climbed from 32 copies of the lowest tops. DFT tried 1 of the lowest paths, and a lower one may exist. Moves between sites and conformers are taken to be faster than the step. One calculator jumped between all these structures, which is the likely cause of any warning on its trajectory's energy.", "known_errors": ["Against 15 barriers of small molecules on Ru, Rh, Ir and NiAl, derived from measurements (three are those of functionals that match molecular beams, one of them RPBE), the mean absolute error was 0.41 eV (46% of the mean size) in rev-vdW-DF2, 0.50 (55%) in r²SCAN+rVV10, 0.35 (39%) in optB88-vdW and 0.16 (18%) in RPBE. On average rev-vdW-DF2 put the 7 from the gas 0.56 eV (77%) too low, the 5 splittings on the surface 0.29 eV (31%) too low and the 3 recombinations 0.28 eV (22%) too high. In rev-vdW-DF2, 29 differences between them of over 0.2 eV (0.87 on average) were 58% off, and 86% had the right sign. So rev-vdW-DF2 missed our pass mark (0.2 eV and 25%, with differences under 50% off and 85% right in sign). RPBE met it. Trends between faces are barely tested. No measured case had a halogen, a precursor or a large ligand, or was on Mo or a silicide.", "A random 162 steps were searched again on PET-MAD alone, about three times as hard and from another seed. In rev-vdW-DF2 its top was over 0.1 eV lower (about 14% of a typical barrier) in 24, and that much higher in 11. Only 10 of the lower ones were converged saddles that lead to the products, and those were at most 0.5 eV lower.", "As a test of the program alone, VASP made r²SCAN+rVV10 single points on the same structures for 1099 steps of smaller fragments without spin. Its barriers differed from our DFT code's by a mean 0.004 eV (0.6% of their mean size), and by at most 0.03."], "outcome": "The top is a saddle that was converged on DFT's forces, with a negative curvature along its mode. DFT relaxations from its two sides gave the structures before and after it. Those could stop at 0.05 eV/Å, so either may be a shelf and no true minimum.", "top_above_the_reactants_eV": {"rev-vdW-DF2": 0.04, "r²SCAN+rVV10": 0.03, "optB88-vdW": 0.06, "RPBE": 0.06, "range": "0.03 eV, of values near zero (0.03 eV without RPBE)"}, "reaction_energy_eV": {"rev-vdW-DF2": -0.54, "r²SCAN+rVV10": -0.56, "optB88-vdW": -0.54, "RPBE": -0.51, "range": "0.05 eV, 9% of their mean size (0.02 eV without RPBE)", "signs": "agree"}, "rates": {"about": "By transition-state theory, at kT/h over the highest in free energy of the top and the two sides, with no tunnelling, diffusion or count of equivalent paths. Where two fragments meet, a constant is per site, and is to be multiplied by both coverages. The adsorbate's atoms vibrate harmonically on a rigid slab, with imaginary modes and those under 50 cm⁻¹ raised to that, which understates the entropy of what is loosely bound.", "°C": [200, 300, 400], "forward": {"rev-vdW-DF2_zero_point_change_to_the_top_eV": -0.08, "rev-vdW-DF2_prefactor_over_the_top_at_300_°C_per_s": "7.5e+12", "log10_rate_constant_per_s": {"rev-vdW-DF2": [13.0, 13.1, 13.1], "r²SCAN+rVV10": [13.0, 13.1, 13.1], "optB88-vdW": [13.0, 13.0, 13.1], "RPBE": [13.0, 13.0, 13.1], "range": [0.0, 0.1, 0.0], "range_without_RPBE": [0.0, 0.1, 0.0]}}, "backward": {"rev-vdW-DF2_zero_point_change_to_the_top_eV": 0.01, "rev-vdW-DF2_prefactor_over_the_top_at_300_°C_per_s": "4.8e+12", "log10_rate_constant_per_s": {"rev-vdW-DF2": [6.1, 7.3, 8.2], "r²SCAN+rVV10": [5.9, 7.2, 8.0], "optB88-vdW": [6.2, 7.3, 8.1], "RPBE": [6.5, 7.6, 8.4], "range": [0.6, 0.4, 0.4], "range_without_RPBE": [0.3, 0.1, 0.2]}}}, "in_rev-vdW-DF2": {"apart": {"cyclo[CCH(O)CH2CH2CHCHCH2CH2]*": "O to 1 Ir; C to 2 Ir (×2); H to 1 Ir (×2); C to 1 Ir", "H*": "H to 1 Ir", "cyclo[CCH(O)CH2CH2CCHCH2CH2]*": "O to 1 Ir; C to 2 Ir (×2); H to 1 Ir; C to 1 Ir"}, "along_the_path": {"before": {"eV_against_the_top_on_the_structures_mesh": -0.04, "parting_C13–H14_Å": 1.23, "bonded": "O to 1 Ir; C to 2 Ir (×2); H to 1 Ir (×2); C to 1 Ir"}, "top": {"eV_against_the_top_on_the_structures_mesh": 0.0, "parting_C13–H14_Å": 1.44, "bonded": "O to 1 Ir; C to 2 Ir (×2); H to 1 Ir (×2); C to 1 Ir"}, "after": {"eV_against_the_top_on_the_structures_mesh": -0.49, "parting_C13–H14_Å": 2.77, "bonded": "O to 1 Ir; C to 2 Ir (×2); H to 1 Ir; C to 1 Ir; H to 2 Ir"}}, "at_the_top": {"bonds_to_the_slab_Å": {"O1–Ir(s)": [1.98], "C4–Ir(s)": [2.09, 2.1], "H7–Ir(s)": [1.94], "C11–Ir(s)": [2.15], "C13–Ir(s)": [2.12, 2.24], "H14–Ir(s)": [1.66]}, "own_bonds_Å": {"O1–C2": 1.41, "C2–C4": 1.52, "C4–C5": 1.53, "C5–H7": 1.15, "C5–C8": 1.54, "C8–C11": 1.53, "C11–C13": 1.5, "C13–C15": 1.54, "C2–C18": 1.54, "C15–C18": 1.54}, "bader_charge_e": -0.66, "bader_charges_e": {"O1": -0.93, "C2": 0.53, "C4": -0.22, "C5": -0.01, "C8": 0.05, "C11": -0.08, "C13": -0.18, "C15": 0.04, "C18": 0.04}, "work_function_eV": {"clean": 5.75, "with_it": 4.43}, "d_band_centre_of_the_bonded_atoms_when_clean_eV": -2.13, "largest_move_of_a_slab_atom_Å": 0.2, "wavenumbers_cm-1": "501i 132 141 190 213 228 286 296 331 360 387 438 465 494 552 567 614 637 680 703 784 795 828 846 862 924 948 956 992 1000 1025 1056 1069 1110 1129 1138 1163 1194 1207 1243 1250 1260 1296 1313 1314 1397 1409 1439 1464 1982 2338 2809 2863 2885 2901 2911 2922 2957 2961 2997", "structure_Å": "O1 0.00 0.00 2.04; C2 -1.09 0.63 2.68; H3 -0.67 1.45 3.31; C4 -2.11 1.26 1.75; C5 -3.30 1.88 2.48; H6 -2.93 2.51 3.31; H7 -3.79 2.71 1.85; C8 -4.45 0.98 2.97; H9 -4.24 0.64 4.01; H10 -5.36 1.60 3.04; C11 -4.75 -0.26 2.13; H12 -5.55 -0.85 2.62; C13 -3.53 -1.08 1.83; H14 -4.10 -2.40 1.75; C15 -2.54 -1.51 2.94; H16 -1.83 -2.23 2.49; H17 -3.10 -2.07 3.71; C18 -1.74 -0.39 3.63; H19 -2.36 0.15 4.36; H20 -0.93 -0.87 4.20; Ir(s) 0.10 -0.04 0.07; Ir(s) -2.68 -0.04 0.19; Ir(s) -1.35 2.32 0.11; Ir(s) -4.10 2.42 -0.03; Ir(s) -5.43 0.02 0.12; Ir(s) -4.03 -2.40 0.09"}}, "run_times": ["a search for a fragment's poses with the learned potential PET-MAD (116 atoms): 841 s on 16 vCPUs (AMD EPYC).", "a search for a step's saddles with the learned potential PET-MAD (116 atoms): 711 s on 16 vCPUs (AMD EPYC).", "rev-vdW-DF2 search for a saddle and its ends in our DFT code, with the learned potential PET-MAD choosing the steps (116 atoms): 802 s on 16 vCPUs (AMD EPYC).", "rev-vdW-DF2 relaxation of a slab in our DFT code (96 atoms): 58 s on 16 vCPUs (AMD EPYC).", "rev-vdW-DF2 single point on a slab in our DFT code, with a search for lower electronic states, 3 runs (96 to 116 atoms): 37 to 570 s each on 16 vCPUs (AMD EPYC).", "r²SCAN+rVV10 single point on a slab in our DFT code, with a search for lower electronic states, 2 runs (96 to 116 atoms): 276 to 366 s each on 16 vCPUs (AMD EPYC).", "optB88-vdW single point on a slab in our DFT code, with a search for lower electronic states, 2 runs (96 to 116 atoms): 70 to 119 s each on 16 vCPUs (AMD EPYC).", "RPBE single point on a slab in our DFT code, with a search for lower electronic states, 2 runs (96 to 116 atoms): 52 to 103 s each on 16 vCPUs (AMD EPYC).", "searches for saddles and their ends with a learned potential, and not DFT (116 atoms): 14 s on one shared H100.", "rev-vdW-DF2 force constants of an adsorbate by finite differences in our DFT code, 4 runs (116 atoms): 897 to 1,804 s each on 16 vCPUs (AMD EPYC)."]}